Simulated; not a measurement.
{"formula": "LaMn2Si2C", "space_group": "P4/mmm", "property": "magnetic moments under pressure", "method": {"name": "r²SCAN, from cells of slightly less and more volume with the shape and atoms relaxed, at 0 K", "program": "dft", "known_error": "In our tests of r²SCAN on three strongly magnetic metals, the net moment's fall with pressure was within 12% of the measured one in two of them, but three times too small in YFe₂, and in 29 crystals whose d ln m/d ln V was 1 or more, another meta-GGA found no magnetic order in half, and typically differed by a factor of two in the rest."}, "notes": ["r²SCAN can give V, Cr or Mn moments that are too large, or that the real metal lacks, and may then make it far too soft. In one test, on ten metals in which a third or more of the atoms were of those elements and had at least 1 μB, three bulk moduli were 24 to 43% below the measured ones, and the rest within 18%.", "The remaining notes are on the crystal's structure and ground state.", "r²SCAN can give a metal moments that are too large, or that the real one lacks, and can choose the wrong order."], "caution": "The crystal's structure or ground state is in some doubt; see the notes after the results.", "values": {"log_moment_slope_with_log_volume": 1.38, "hydrostatic_bulk_modulus_GPa": 112}, "structure": {"cell": {"a": 4.083, "c": 5.447}, "sites": [["La", "1a", 0, 0, 0], ["Mn", "2e", 0, 0.5, 0.5], ["Si", "2h", 0.5, 0.5, 0.2309], ["C", "1b", 0, 0, 0.5]], "relaxed_in": "r²SCAN", "starting_structure": "a calculated one from the Alexandria database"}, "ground_state": {"method": "r²SCAN", "program": "dft", "energy_above_hull_meV_per_atom": 107, "magnetic_order": "antiferromagnetic"}, "notes_on_the_results": {"notes": ["With 2% less and more volume (steps of 0.02 in ln V), and the shape and atoms relaxed, in the same magnetic order, the pressure changes by +2.33 and −2.15 GPa, which is a bulk modulus of 112 GPa. Each 1% of volume changes a by 0.32% and c by 0.35%.", "The integral of the spin density's size, which is 1.09 μB per atom, changes by −2.82% when squeezed and by +2.69% when stretched, so d ln m/d ln V is 1.38.", "The remaining notes are on the crystal's structure and ground state.", "In its magnetic order, a distortion shifts atoms by up to 0.05 Å, which is averaged out in the structure that is given."]}, "run_times": {"this_property": ["r²SCAN relaxation in a fixed cell, 5 runs (24 atoms, 7×7×7 k-mesh, spin-polarised): from 30 s (2 steps) to 52 s (4 steps) on 16 vCPUs (AMD EPYC), summing to 3.6 min."]}}